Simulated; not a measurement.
{"formula": "CaY2Co", "space_group": "P4/mmm", "property": "Bader charges", "method": {"name": "r²SCAN, with Bader's analysis of the density", "program": "our DFT code", "known_error": "In our tests on over 100 crystals, our DFT code's and VASP's mean charges of an element differed by 0.01 e in the median, and by about 0.3 e at most, in perchlorates, where our DFT code's match a calculation with all the electrons."}, "notes": ["Sites are numbered by element in the order of the structure's list, and are given only where an element's atoms differ by 0.05 e or more.", "A range is over the atoms of one site, which the magnetic order or its distortion makes unlike.", "A Bader charge is not an oxidation state: in a salt it's usually smaller, and in an alloy it also counts how the atoms share the space.", "Our own script averages the atoms' charges, and gives any maximum of the density on a bond between two like atoms of a non-metal or metalloid to those atoms.", "Electrons between the atoms, as in an electride, count as an atom's unless the density has a maximum there.", "The remaining notes are on the crystal's structure and ground state.", "r²SCAN puts the magnetic metals Cr, Fe and Co too low in energy beside many of their compounds, so one that has been made can seem unstable, most of all where that element is among its competing phases.", "r²SCAN can give a metal moments that are too large, or that the real one lacks, and can choose the wrong order."], "values": {"mean_charges_e": {"Ca": 1.0, "Y": 0.66, "Co": -2.2}, "charges_of_unlike_sites_e": {"Y": {"from": 0.61, "to": 0.72}}, "mean_basin_volumes_Å3": {"Ca": 21.0, "Y": 29.2, "Co": 31.8}, "electrons_outside_the_atoms_per_formula_unit": 0.13}, "structure": {"cell": {"a": 3.475, "c": 9.352}, "sites": [["Ca", "1a", 0, 0, 0], ["Y", "2h", 0.5, 0.5, 0.3278], ["Co", "1b", 0, 0, 0.5]], "relaxed_in": "r²SCAN", "starting_structure": "a calculated one from the Alexandria database"}, "ground_state": {"method": "r²SCAN", "program": "our DFT code", "energy_above_hull_meV_per_atom": 15, "magnetic_order": "antiferromagnetic"}, "notes_on_the_results": {"notes": ["The density has maxima away from the nuclei, whose 0.13 electrons per formula unit belong to no atom."]}, "run_times": {"this_property": ["Our DFT code, r²SCAN single point with Bader charges (16 atoms, 484 k-points, spin-polarised): 1.8 min on 16 vCPUs (Intel Xeon)."]}}